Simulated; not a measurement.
{"formula": "AlN", "space_group": "P4_2/mnm", "property": "surface energy and band edges", "of": {"face": "(0 0 1)", "termination": "AlN, with AlN at 1.55 Å beneath it as cut"}, "method": {"name": "r²SCAN on a slab, with HSE06 for the band edges that are marked so", "program": "dft", "known_error": "In our tests on ten faces, ionisation energies were on average 0.4 eV off in HSE06 and 0.8 in r²SCAN, and up to 1.1 and 1.7 too low (MgO), and seven faces' affinities 0.3 and 0.4 eV off on average, and up to 0.9 and 1.2; the surface energy is untested."}, "notes": ["The band edges are the crystal's own, and leave out the face's states in the gap.", "The cut breaks 14.3 Al–N (1.86 Å) bonds per nm², for the two new faces together.", "The slab is bare and stoichiometric. A learned potential (PET-OMat) chose its cut and starting positions, from which r²SCAN relaxed it, with its middle held. A reconstruction may have been missed.", "The remaining notes are on the crystal's structure and ground state.", "The gap in r²SCAN is typically 20 to 30% too narrow, by our tests."], "caution": "The crystal's structure or ground state is in some doubt; see the notes after the results.", "structure": {"cell": {"a": 5.286, "c": 3.1}, "sites": [["Al", "4f", 0.1768, 0.1768, 0], ["N", "4g", 0.1848, 0.8152, 0]], "relaxed_in": "r²SCAN", "starting_structure": "a calculated one from the Open Quantum Materials Database", "slab": {"atoms": 48, "thickness_A": 18.6, "surface_cell": {"a": 5.29, "b": 5.29, "gamma": 90.0}}}, "values": {"surface_energy_J_per_m2": 2.86, "ionisation_energy_eV": 6.12, "electron_affinity_eV": 1.64, "ionisation_energy_hse06_eV": 6.61, "electron_affinity_hse06_eV": 1.41, "gap_at_face_eV": 2.81, "filled_surface_states_above_valence_top_eV": 0.59, "empty_surface_states_below_conduction_bottom_eV": 1.08, "tensile_surface_stress_averaged_over_directions_N_per_m": -0.4, "outer_atoms_move_out_from_slab_middle_A": {"Al": -0.17, "N": -0.01}}, "measured": ["Measured on AlN (P63mc): electron affinity 1.9 eV.", "Measured on AlN (wurtzite, P63mc): electron affinity 1.9 eV (298 K).", "Measured on AlN (P63mc): ionisation energy 9.5 eV (air-exposed epitaxial film, unchanged after sputter and anneal, synchrotron ARUPS)."], "ground_state": {"method": "r²SCAN", "program": "dft", "energy_above_hull_meV_per_atom": 33, "magnetic_order": "none"}, "notes_on_the_results": {"notes": ["The remaining notes are on the crystal's structure and ground state.", "The crystal lies 33 meV per atom above another structure of this formula, a measured one (COD 9008860) in space group P6_3mc."]}, "run_times": {"this_property": ["The learned potential PET-OMat, first guess at the structure, which DFT may not use (8 atoms): 6 s on 4 vCPUs (AMD EPYC).", "The learned potential PET-OMat, screening and relaxations of candidate slabs, 3 runs (at most 128 atoms): from 51 s (1 face) to 6.6 min (12 faces) on 16 vCPUs (AMD EPYC), summing to 9.6 min.", "r²SCAN relaxation in a fixed cell, 6 runs (cell with vacuum): from 8 s (32 atoms, 16 k-points, 4 steps) to 20 s (32 atoms, 24 k-points, 4 steps) on 16 vCPUs (Intel Xeon), summing to 83 s.", "r²SCAN single point, 11 runs: from 4 s (8 atoms, 140 k-points) to 80 s (48 atoms, 16 k-points, cell with vacuum) on 4 vCPUs (Intel Xeon), summing to 5.3 min.", "r²SCAN single point (40 atoms, 21 k-points, cell with vacuum): 7 s on 16 vCPUs (Intel Xeon).", "r²SCAN single point with band energies, 3 runs (cell with vacuum): from 15 s (32 atoms, 28 k-points, bands at 37 k-points) to 27 s (48 atoms, 16 k-points, bands at 17 k-points) on 16 vCPUs (Intel Xeon), summing to 69 s.", "r²SCAN single point with band energies, 2 runs (8 atoms, bands at 1 k-point): 6 s (54 k-points) and 7 s (108 k-points) on 4 vCPUs (Intel Xeon).", "HSE06 single point with band energies (8 atoms, 54 k-points, bands at 1 k-point): 7 s on 16 vCPUs (AMD EPYC).", "HSE06 single point, 3 runs (cell with vacuum): from 14 s (24 atoms, 8 k-points) to 29 s (24 atoms, 12 k-points) on 16 vCPUs (Intel Xeon), summing to 59 s.", "Together these used 3.9 vCPU-hours.", "These runs were for 3 cuts of its faces together."]}}